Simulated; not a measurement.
{"formula": "PdF4", "space_group": "Fdd2", "property": "orbital make-up of the electronic states", "method": {"name": "r²SCAN, with Löwdin's projections of the states", "program": "our DFT code", "known_error": "In our tests on 61 crystals, our DFT code and VASP agreed within 0.05 eV on a centre and 1 point on a share nine times in ten, but another choice of orbitals often changes a share by 10 to 60% of itself, and typically moves a centre by 0.1 eV, or by 0.3 for an early metal's d and 0.7 for a metal's p."}, "notes": ["Our DFT code projects the states on free atoms' orbitals, made orthogonal by Löwdin's method, and our own script averages over energy, so counts and shares are approximate.", "A shell's centre is the mean energy of the middle 80% of its filled states, over all its element's atoms, and its marks are the means around their 10% and 90% points. Its count includes its share of the bonds, so a formally empty shell has one too.", "What a shell has below the lowest energy that is counted, as in the 2s bands of N, O and F, is left out, so its count can be short.", "Energies are from the valence-band top, and states are counted down to −12 eV. A shell may have gaps between its marks, so its centre is a mean and needn't be a level. Weight in a distant band can pull a mark far out, and the centre too.", "The shares of the highest filled and the lowest empty state are means over any states that are degenerate with them. Those within 0.3 eV can differ, since a flatter band nearby can outweigh that state.", "The rest of the states lies in shells that aren't named, such as most elements' outer s, or in no orbital, as between the atoms. Most metals' empty p shells aren't projected on, so their neighbours' counts and shares take in part of that weight.", "The remaining notes are on the crystal's structure and ground state.", "In our tests on compounds of Rh, Ir, Pd, Pt or Au with oxygen or a halogen, the gap in r²SCAN was typically 30 to 50% narrower than HSE06's, which may itself be too wide."], "structure": {"cell": {"a": 9.159, "b": 9.426, "c": 5.793}, "sites": [["Pd", "8a", 0, 0, 0], ["F", "16b", 0.1132, 0.0894, 0.7807], ["F", "16b", 0.1144, 0.0915, 0.2589]], "relaxed_in": "r²SCAN", "starting_structure": "a calculated one from the Materials Project"}, "values": {"filled_shells": {"Pd 4d": {"electrons_per_atom": 7.6, "centre_eV": -3.75, "lower_mark_eV": -6.6, "upper_mark_eV": -0.5}, "F 2p": {"electrons_per_atom": 5.4, "centre_eV": -3.06, "lower_mark_eV": -6.0, "upper_mark_eV": -0.6}}, "shares_within_0.3_eV_of_the_valence_band_top_percent": {"F 2p": 70, "Pd 4d": 29, "the rest": 1}, "shares_within_0.3_eV_of_the_conduction_band_bottom_percent": {"Pd 4d": 51, "F 2p": 43, "the rest": 6}, "shares_of_the_highest_filled_state_percent": {"F 2p": 72, "Pd 4d": 27, "the rest": 1}, "shares_of_the_lowest_empty_state_percent": {"Pd 4d": 51, "F 2p": 43, "the rest": 6}}, "ground_state": {"method": "r²SCAN", "program": "our DFT code", "energy_above_hull_meV_per_atom": 0, "magnetic_order": "none"}, "notes_on_the_results": {"notes": ["The remaining notes are on the crystal's structure and ground state.", "The crystal's relaxation began in space group Cc with 10 atoms in the primitive cell, and ended within 0.03 Å of the higher symmetry of space group Fdd2."]}, "run_times": {"this_property": ["Our DFT code, r²SCAN single point with density of states (10 atoms, 6×6×6 k-mesh, 13×13×13 k-mesh for the density of states): 26 s on 16 vCPUs (AMD EPYC)."]}}